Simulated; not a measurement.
{"subject": "SiGe with Zn on 1.56% of the Ge sites (3.7×10²⁰ cm⁻³)", "series": ["Dopants on 1.56% of the Ge sites of SiGe (3.7×10²⁰ cm⁻³)", "Zn on Ge in SiGe"], "host": {"name": "SiGe", "space_group": "F-43m", "conventional_vectors_ang": {"a": [5.547, 0.0, 0.0], "b": [0.0, 5.547, 0.0], "c": [0.0, 0.0, 5.547]}, "about": "Its lattice was relaxed beforehand in our DFT code, with r²SCAN. It's an ordered model of an alloy whose real crystals are usually disordered.", "conduction_edge_at": "0.83 of the way from Γ to X", "valence_edge_at": "Γ"}, "cell": {"about": "One neutral dopant in a periodic cell with the undoped lattice, so the dopants form an ordered array, all of them substitutional, with no pairs, clusters or compensating defects. It doesn't show whether so much can be dissolved, or how much of it would be active in a real sample. In particular, one neutral dopant can't form a negative DX centre by taking another's electron.", "formula": "Ge63Si64Zn", "nearest_dopants_apart_ang": 15.7, "vectors_ang": [[0.0, 11.094, 11.094], [11.094, 0.0, 11.094], [11.094, 11.094, 0.0]]}, "structure": {"method": "r²SCAN in VASP 6.6.1 (our patched build), on a k-mesh of 3×3×3, through Γ, with our own optimiser. PBEsol first relaxed 6 starts with no symmetry in a cell of 64 atoms: the dopant on its site, with its neighbours moved out or in, with a bond broken in either of two ways, and shaken. r²SCAN then relaxed the lowest few there, each with the symmetry that it nearly had, and the best once more with no symmetry and a bond stretched. The lowest, and up to three others that might be lower at this concentration, were then relaxed in this cell. A form with less symmetry is taken only if it's lower by about 0.03 eV. In r²SCAN, a dopant whose valence differs from the replaced atom's began with a moment, and unless one is given lost it, or was lower without it. A hybrid's own relaxation, which wasn't run, might trap a carrier that this leaves free.", "site": "Ge site, beside 4 Si", "point_group": "-43m", "keeps_the_site's_symmetry": true, "dopant's_move_ang": 0.0, "bonds_ang": ["Si 2.354", "Si 2.354", "Si 2.354", "Si 2.354"], "the_replaced_atom's_bonds_ang": ["Si 2.402", "Si 2.402", "Si 2.402", "Si 2.402"], "atoms_near_the_dopant_ang": ["Zn 0.000 0.000 0.000", "Si 1.359 -1.359 -1.359", "Si -1.359 1.359 -1.359", "Si -1.359 -1.359 1.359", "Si 1.359 1.359 1.359", "Ge 2.763 2.763 0.019", "Ge -2.763 -2.763 0.019", "Ge 2.763 0.019 2.763", "Ge -0.019 -2.763 2.763", "Ge -2.763 0.019 -2.763", "Ge -0.019 2.763 -2.763", "Ge 0.019 2.763 2.763", "Ge -2.763 -0.019 2.763", "Ge -2.763 2.763 -0.019", "Ge 0.019 -2.763 -2.763", "Ge 2.763 -0.019 -2.763", "Ge 2.763 -2.763 -0.019"]}, "lattice_strain": {"method": "r²SCAN in VASP 6.6.1 (our patched build): the doped cell's stress, less the undoped cell's and corrected for the plane waves' cutoff and the forces left on its atoms, over the host's stiffness. This is the strain that would free the cell, to first order, averaged over the dopant's orientations. It includes the free carriers' own effect. The bands below are at the undoped lattice, and the gap's further change is the undoped host's under this strain, in r²SCAN.", "known_error": "Against measured lattices, for 17 dopants in Si, Ge, diamond, GaAs, GaSb and two oxides, the median error in the strain over the dopants' density was 0.25 Å³, or 9%, with every sign right, which passed our check. In those oxides, Nb's in SrTiO₃ was 1% too large, and Sn's in In₂O₃ 37% too small. It has no layered host.", "mean_linear_strain_percent": -0.008, "linear_strain_over_the_dopants'_density_ang3": -0.22, "gap's_further_change_eV": 0.0}, "bands": {"method": "Each method is a self-consistent run in VASP 6.6.1 (our patched build) on the structure above, with a Gaussian smearing of 0.08 eV and no spin–orbit coupling. Our own script unfolds its orbitals by projecting them on the host's Bloch states. A doped cell's band edge is where most of the weight of the host's edge state has gone, so the dopant's own states may lie in the gap beyond it. Where the dopant splits degenerate states, an edge or valley is the mean of those that fold onto one k-point of the cell. Changes are from the same cell with no dopant, and an edge's own shift is against the mean potential at the cores of the host's atoms beyond the dopant's neighbours. A share on an atom is that of the weight within all the atoms' spheres. Carriers count as free where over half of their orbital (or 35%, if that gives a whole number of them) lies on the host's few states nearest the edge, or nearly all on its nearest dozen, and the edge itself holds some. Two filled orbitals that share one such state evenly count as one. The plane waves reach 430 eV, with the PAW files Ge_GW, Si_GW and Zn_GW. The undoped host's Fermi surface for that many carriers comes from fine k-meshes of its primitive cell, in the same method, at 0 K, and gives the rigid bands' values. The unfolded band's shift and slope at 4 pairs of k-points then give the values with the dopant, and those with the same carriers in a uniform background in its place. Those points lie away from the array's Bragg planes, on HSE06's surface for the nearest of 0.5, 1, 2 or 3 carriers in the cell. An ordered array also slows an orbital just by mixing in the host's states that it folds nearby, as a random alloy wouldn't. So the slope is divided by that which the same mixture of up to 14 of the nearest would have in the rigid bands. The Fermi level and the edges keep the array's repulsion between those states, except among nearly level ones, whose mean is taken. The optical mass is ne²/ε₀ωp², with ωp unscreened, so a measured plasma edge lies lower by about √ε∞. It has no enhancement by phonons. None of these functionals has the carriers' dynamical screening, which narrows a real doped crystal's gap, and only the hybrid has part of their exchange.", "known_error": "The masses missed our check against measured plasma energies: for 10 pairs of host and dopant, HSE06's median error was 32%, and the meta-GGAs' 19 to 34%. In HSE06, Mo in In₂O₃ got no mass, and counts as a miss. P in Ge was within 1%, Sn in In₂O₃ about 10% too light, C in GaAs 45% too heavy, and Nb in SrTiO₃ 65% too light. Two labs' masses for Al in ZnO themselves differ by a factor of 1.8. The rise of the absorption edge, or of the Fermi level over the valence edge, missed our check: for 10 donors in oxides and GaN, HSE06's was always above the measured one, by a median of 0.24 eV, or 82%, and the meta-GGAs' by 0.23 to 0.29 eV. It had the right order in 39 of the 41 pairs of one lab's samples that differ by over 0.05 eV. The gap's narrowing by carriers missed our check: for Si in β-Ga₂O₃ and Zn in GaAs, HSE06 gave only about 12% of that inferred from measurements, and the meta-GGAs about 5%. In our tests on F in ZnO and Al in Si, a cutoff of 620 eV with finer grids moved the meta-GGAs' change of gap, Fermi level and mass by at most 1%. For Al in 54 atoms of Si, a finer k-mesh moved HSE06's by 3%, 1% and under 1%. The array's shape matters. For 147 dopants in two shapes of cell, scaled to one concentration, r²SCAN's change of gap differed by a median of 0.012 eV (28% of it), and for one in ten by over 0.04 eV, or more than its own size. Between two shapes of cell, for 120 donors and acceptors in r²SCAN, the dopant's effect on the Fermi level differed by a median of 0.006 eV (2% of its depth), and for one in ten by over 0.04 eV (9%). Its effect on the mass differed by under 4% of the mass for nine in ten.", "r²SCAN, a meta-GGA": {"k_mesh": "5×5×5, through Γ", "spin": "It was run without spin.", "outcome": "Each dopant gives 2 free holes to the host's valence band, or 7.3×10²⁰ cm⁻³.", "undoped_gap_eV": 0.774, "gap_change_eV": -0.131, "conduction_edge": {"shift_eV": 0.042, "weight_kept_percent": 99, "on_the_dopant_percent": 0.4}, "valence_edge": {"shift_eV": 0.173, "weight_kept_percent": 81, "on_the_dopant_percent": 5.8, "split_between": [{"shift_eV": -0.392, "weight_percent": 18}, {"shift_eV": 0.173, "weight_percent": 81}]}, "next_valleys": [{"band": "conduction", "at": "L", "from_the_edge_when_undoped_eV": 0.421, "change_eV": -0.005}], "free_holes": {"with_the_dopant": {"fermi_level_below_the_valence_edge_eV": 0.242, "fermi_level_below_the_conduction_edge_eV": 0.885, "optical_mass_in_electron_masses": 0.348, "unscreened_plasma_energy_eV": 1.7}, "undoped_in_a_uniform_background": {"gap_change_eV": 0.016, "fermi_level_below_the_valence_edge_eV": 0.295, "optical_mass_in_electron_masses": 0.313, "unscreened_plasma_energy_eV": 1.8}, "undoped_with_rigid_bands": {"fermi_level_below_the_valence_edge_eV": 0.296, "optical_mass_in_electron_masses": 0.312, "unscreened_plasma_energy_eV": 1.8, "states_at_the_fermi_level_per_eV_cm3": 4e+21}, "rigid_bands'_change_with_spin_orbit_coupling": {"fermi_level's_depth_eV": 0.055, "optical_mass_percent": 9}}, "band_at_the_fermi_surface": {"slope_over_the_undoped_band's": 0.9, "at_each_pair_of_k_points": [0.76, 0.95, 0.91, 0.91], "with_only_the_seven_nearest_put_down_to_the_array": 0.88, "with_the_array's_own_slowing": 0.62, "weight_kept_percent": 53, "on_the_dopant_percent": 8.5, "mostly_in_its_shell": "p", "on_the_replaced_atom_when_undoped_percent": 0.9}, "notes": ["The mass with the dopant is rough, and may change much with the cell, since the band keeps only 53% of its weight at the sampled k-points."]}, "TASK, a meta-GGA made for band gaps": {"k_mesh": "5×5×5, through Γ", "spin": "It was run without spin.", "outcome": "Each dopant gives 2 free holes to the host's valence band, or 7.3×10²⁰ cm⁻³.", "undoped_gap_eV": 1.106, "gap_change_eV": -0.146, "conduction_edge": {"shift_eV": 0.045, "weight_kept_percent": 99, "on_the_dopant_percent": 0.4}, "valence_edge": {"shift_eV": 0.191, "weight_kept_percent": 81, "on_the_dopant_percent": 6.1, "split_between": [{"shift_eV": -0.441, "weight_percent": 18}, {"shift_eV": 0.191, "weight_percent": 81}]}, "next_valleys": [{"band": "conduction", "at": "L", "from_the_edge_when_undoped_eV": 0.541, "change_eV": -0.007}], "free_holes": {"with_the_dopant": {"fermi_level_below_the_valence_edge_eV": 0.266, "fermi_level_below_the_conduction_edge_eV": 1.226, "optical_mass_in_electron_masses": 0.326, "unscreened_plasma_energy_eV": 1.76}, "undoped_in_a_uniform_background": {"gap_change_eV": 0.018, "fermi_level_below_the_valence_edge_eV": 0.329, "optical_mass_in_electron_masses": 0.289, "unscreened_plasma_energy_eV": 1.87}, "undoped_with_rigid_bands": {"fermi_level_below_the_valence_edge_eV": 0.329, "optical_mass_in_electron_masses": 0.289, "unscreened_plasma_energy_eV": 1.87, "states_at_the_fermi_level_per_eV_cm3": 3.6e+21}}, "band_at_the_fermi_surface": {"slope_over_the_undoped_band's": 0.88, "at_each_pair_of_k_points": [0.75, 0.93, 0.9, 0.9], "with_only_the_seven_nearest_put_down_to_the_array": 0.87, "with_the_array's_own_slowing": 0.61, "weight_kept_percent": 53, "on_the_dopant_percent": 9.1, "mostly_in_its_shell": "p", "on_the_replaced_atom_when_undoped_percent": 1.0}, "notes": ["The mass with the dopant is rough, and may change much with the cell, since the band keeps only 53% of its weight at the sampled k-points."]}, "LAK, a meta-GGA made for gaps and bonding": {"k_mesh": "5×5×5, through Γ", "spin": "It was run without spin.", "outcome": "Each dopant gives 2 free holes to the host's valence band, or 7.3×10²⁰ cm⁻³.", "undoped_gap_eV": 1.111, "gap_change_eV": -0.146, "conduction_edge": {"shift_eV": 0.043, "weight_kept_percent": 99, "on_the_dopant_percent": 0.4}, "valence_edge": {"shift_eV": 0.189, "weight_kept_percent": 78, "on_the_dopant_percent": 6.8, "split_between": [{"shift_eV": -0.364, "weight_percent": 21}, {"shift_eV": 0.189, "weight_percent": 78}]}, "next_valleys": [{"band": "conduction", "at": "L", "from_the_edge_when_undoped_eV": 0.451, "change_eV": -0.006}], "free_holes": {"undoped_in_a_uniform_background": {"gap_change_eV": 0.015, "fermi_level_below_the_valence_edge_eV": 0.289, "optical_mass_in_electron_masses": 0.33, "unscreened_plasma_energy_eV": 1.75}, "undoped_with_rigid_bands": {"fermi_level_below_the_valence_edge_eV": 0.289, "optical_mass_in_electron_masses": 0.329, "unscreened_plasma_energy_eV": 1.75, "states_at_the_fermi_level_per_eV_cm3": 4.1e+21}}, "notes": ["We couldn't follow the unfolded band at the sampled k-points, where the dopant mixes strongly with it or another band crosses it, so it's given no Fermi level or mass."]}, "no_result": {"HSE06": "It wasn't run in this cell."}, "agreement": "The methods agree on the number of free carriers. At the undoped lattice the gap narrows in r²SCAN, TASK and LAK. Against the rigid bands', the optical mass rises in r²SCAN and TASK."}, "run_times": ["PBEsol relaxation of a doped cell in VASP, 6 runs (64 atoms): 210 to 411 s each on 8 vCPUs (AMD EPYC, Intel Xeon).", "r²SCAN relaxation of a doped cell in VASP (64 atoms): 484 s on 16 vCPUs (AMD EPYC).", "r²SCAN relaxation of a doped cell in VASP, 2 runs (64 to 128 atoms): 1,104 to 1,339 s each on 32 vCPUs (AMD EPYC).", "r²SCAN bands of the doped cell in VASP (128 atoms): 2,586 s on 32 vCPUs (Intel Xeon).", "r²SCAN stress of the doped cell in VASP (128 atoms): 3,052 s on 32 vCPUs (AMD EPYC).", "r²SCAN stress of the undoped cell in VASP (128 atoms): 2,558 s on 32 vCPUs (AMD EPYC).", "r²SCAN bands of the undoped cell in VASP (128 atoms): 2,132 s on 32 vCPUs (AMD EPYC).", "r²SCAN bands of the undoped cell with carriers in a uniform background in VASP (128 atoms): 2,005 s on 32 vCPUs (Intel Xeon).", "TASK bands of the doped cell in VASP (128 atoms): 1,555 s on 32 vCPUs (AMD EPYC).", "TASK bands of the undoped cell in VASP (128 atoms): 2,297 s on 32 vCPUs (AMD EPYC).", "TASK bands of the undoped cell with carriers in a uniform background in VASP (128 atoms): 1,706 s on 32 vCPUs (Intel Xeon).", "LAK bands of the doped cell in VASP (128 atoms): 2,215 s on 32 vCPUs (AMD EPYC).", "LAK bands of the undoped cell in VASP (128 atoms): 2,506 s on 32 vCPUs (Intel Xeon).", "LAK bands of the undoped cell with carriers in a uniform background in VASP (128 atoms): 1,414 s on 32 vCPUs (AMD EPYC)."]}